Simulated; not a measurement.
{"series": "On amorphous SiO₂ with 4.1 F per nm², GaL₃ hands one L to one Si atom, and leaves with one of the surface's halogen atoms", "what_changes": "the ligand L", "about": "These values are gathered from the members' own records, and the series may have further members that aren't given here. A pair of members is compared in the methods that have both. The methods disagree on it if two put it in opposite orders, each by more than any stated margin, and it's otherwise too close to tell if one is within that margin. Signs are counted likewise. A percentage is null where the mean size is within the margin. Agreement between methods doesn't show that they're right.", "quantities": [{"quantity": "the barrier from the lowest earlier minimum on the surface to the saddle, in eV", "methods_and_checks": [{"for": ["CH₃", "Cl"], "about": "A model of a step in thermal atomic layer etching. Materials and reagents are varied systematically, so this pair needn't be a known or workable etch. A star marks what is bound to the surface. Each gas is the one written molecule, though some would condense or form dimers, as those of Al and Ga do strongly. Plane-wave PAW DFT on slabs in the DFT code, with no zero-point terms. A learned potential proposed the structures, r²SCAN+rVV10 converged them, and any other method is a single point on those. This sort missed our check against the temperatures at which chlorosilanes begin to exchange Cl for F on fluoride powders, which tests only an order. Over 14 cases, the path's highest point over the free reagent in r²SCAN+rVV10 put 16 of 22 like pairs (73%) in the measured order, where the mark was 75% and chance gives 50%. No other reagent or sort of surface was tested. Si(CH₃)₄, which doesn't react, lay above SiCl₄ on 5 of the 5 fluorides that have both values, where the mark was 5 of 6. No single step's measured barrier was found. RPBE has no dispersion term, so can put a state that dispersion binds, as it does a large adsorbed molecule, far too high. The methods' agreement is therefore also counted without it. A value “on a cluster” is a hybrid's on the slab, corrected to the named method on a cluster that is cut from it, and so isn't independent of that hybrid's. A search with twice the effort and another seed led DFT to a highest saddle or a product over 0.1 eV lower in 8 of 28 repeated cases (by up to 1.19 eV), and to another sort of outcome in 3. On bare oxides alone, it found a lower one in 4 of 7. "}, {"for": ["NMe₂"], "about": "A model of a step in thermal atomic layer etching. Materials and reagents are varied systematically, so this pair needn't be a known or workable etch. A star marks what is bound to the surface. Each gas is the one written molecule, though some would condense or form dimers, as those of Al and Ga do strongly. Plane-wave PAW DFT on slabs in the DFT code, with no zero-point terms. A learned potential proposed the structures, r²SCAN+rVV10 converged them, and any other method is a single point on those. This sort missed our check against the temperatures at which chlorosilanes begin to exchange Cl for F on fluoride powders, which tests only an order. Over 14 cases, the path's highest point over the free reagent in r²SCAN+rVV10 put 16 of 22 like pairs (73%) in the measured order, where the mark was 75% and chance gives 50%. No other reagent or sort of surface was tested. Si(CH₃)₄, which doesn't react, lay above SiCl₄ on 5 of the 5 fluorides that have both values, where the mark was 5 of 6. No single step's measured barrier was found. RPBE has no dispersion term, so can put a state that dispersion binds, as it does a large adsorbed molecule, far too high. The methods' agreement is therefore also counted without it. A search with twice the effort and another seed led DFT to a highest saddle or a product over 0.1 eV lower in 8 of 28 repeated cases (by up to 1.19 eV), and to another sort of outcome in 3. On bare oxides alone, it found a lower one in 4 of 7. "}], "members": [{"member": "CH₃", "note": "F* + Ga(CH₃)₃ → CH₃* + GaF(CH₃)₂. Ga goes to a terminal F of the same Si atom. It's on the prepared surface, which can rebuild to a lower form. Its own record lists a doubt.", "r²SCAN+rVV10": 1.33, "CCSD(T) on a cluster": 1.54, "HSE06-D3(BJ)": 1.44, "rev-vdW-DF2": 1.33, "RPBE": 1.35, "ωB97M-V": 1.4}, {"member": "Cl", "note": "F* + GaCl₃ → Cl* + GaFCl₂. Ga goes to a terminal F of the same Si atom. In r²SCAN+rVV10 this path's own products lie 0.4 eV above the saddle. It's on the prepared surface, which can rebuild to a lower form. Its own record lists a doubt.", "r²SCAN+rVV10": 1.23, "CCSD(T) on a cluster": 1.36, "HSE06-D3(BJ)": 1.28, "rev-vdW-DF2": 1.19, "RPBE": 1.15, "ωB97M-V": 1.28}, {"member": "NMe₂", "note": "F* + Ga(NMe₂)₃ → NMe₂* + GaF(NMe₂)₂. NMe₂ is dimethylamide. Ga goes to a terminal F of the same Si atom. In r²SCAN+rVV10 this path's own products lie 0.3 eV above the saddle. Other bonds have also changed by the path's end. It's on the prepared surface, which can rebuild to a lower form. Its own record lists a doubt. Its saddle is very loose, or another motion's.", "r²SCAN+rVV10": 0.66, "HSE06-D3(BJ)": 0.62, "rev-vdW-DF2": 0.53, "RPBE": 0.88, "ωB97M-V": 0.67}], "agreement": {"margin": 0.03, "all methods but CCSD(T) on a cluster and RPBE": {"on_each_member's_sign": {"agree": 3, "disagree": 0}, "on_each_pair's_order": {"agree": 3, "disagree": 0}}, "all methods": {"on_each_member's_sign": {"agree": 3, "disagree": 0}, "on_each_pair's_order": {"agree": 3, "disagree": 0}}, "HSE06-D3(BJ) against r²SCAN+rVV10": {"on_each_member's_sign": {"agree": 3, "disagree": 0}, "on_each_pair's_order": {"agree": 3, "disagree": 0}, "mean_difference": 0.04, "mean_absolute_difference_as_percent_of_the_mean_size": 6.2, "mean_absolute_difference_in_changes_between_members_as_percent_of_their_mean_size": 22.4}, "rev-vdW-DF2 against r²SCAN+rVV10": {"on_each_member's_sign": {"agree": 3, "disagree": 0}, "on_each_pair's_order": {"agree": 3, "disagree": 0}, "mean_difference": -0.0567, "mean_absolute_difference_as_percent_of_the_mean_size": 5.3, "mean_absolute_difference_in_changes_between_members_as_percent_of_their_mean_size": 19.4}, "ωB97M-V against r²SCAN+rVV10": {"on_each_member's_sign": {"agree": 3, "disagree": 0}, "on_each_pair's_order": {"agree": 3, "disagree": 0}, "mean_difference": 0.0433, "mean_absolute_difference_as_percent_of_the_mean_size": 4.0, "mean_absolute_difference_in_changes_between_members_as_percent_of_their_mean_size": 9.0}, "RPBE against r²SCAN+rVV10": {"on_each_member's_sign": {"agree": 3, "disagree": 0}, "on_each_pair's_order": {"agree": 3, "disagree": 0}, "mean_difference": 0.0533, "mean_absolute_difference_as_percent_of_the_mean_size": 9.9, "mean_absolute_difference_in_changes_between_members_as_percent_of_their_mean_size": 44.8}, "CCSD(T) on a cluster against r²SCAN+rVV10": {"on_each_member's_sign": {"agree": 2, "disagree": 0}, "on_each_pair's_order": {"agree": 1, "disagree": 0}, "mean_difference": 0.17, "mean_absolute_difference_as_percent_of_the_mean_size": 13.3, "mean_absolute_difference_in_changes_between_members_as_percent_of_their_mean_size": 80.0}}}, {"quantity": "the largest rise on the whole way from the reactants to the products, any desorption included, in eV", "methods_and_checks": [{"for": ["CH₃", "Cl"], "about": "A model of a step in thermal atomic layer etching. Materials and reagents are varied systematically, so this pair needn't be a known or workable etch. A star marks what is bound to the surface. Each gas is the one written molecule, though some would condense or form dimers, as those of Al and Ga do strongly. Plane-wave PAW DFT on slabs in the DFT code, with no zero-point terms. A learned potential proposed the structures, r²SCAN+rVV10 converged them, and any other method is a single point on those. This sort missed our check against the temperatures at which chlorosilanes begin to exchange Cl for F on fluoride powders, which tests only an order. Over 14 cases, the path's highest point over the free reagent in r²SCAN+rVV10 put 16 of 22 like pairs (73%) in the measured order, where the mark was 75% and chance gives 50%. No other reagent or sort of surface was tested. Si(CH₃)₄, which doesn't react, lay above SiCl₄ on 5 of the 5 fluorides that have both values, where the mark was 5 of 6. No single step's measured barrier was found. RPBE has no dispersion term, so can put a state that dispersion binds, as it does a large adsorbed molecule, far too high. The methods' agreement is therefore also counted without it. A value “on a cluster” is a hybrid's on the slab, corrected to the named method on a cluster that is cut from it, and so isn't independent of that hybrid's. A search with twice the effort and another seed led DFT to a highest saddle or a product over 0.1 eV lower in 8 of 28 repeated cases (by up to 1.19 eV), and to another sort of outcome in 3. On bare oxides alone, it found a lower one in 4 of 7. "}, {"for": ["NMe₂"], "about": "A model of a step in thermal atomic layer etching. Materials and reagents are varied systematically, so this pair needn't be a known or workable etch. A star marks what is bound to the surface. Each gas is the one written molecule, though some would condense or form dimers, as those of Al and Ga do strongly. Plane-wave PAW DFT on slabs in the DFT code, with no zero-point terms. A learned potential proposed the structures, r²SCAN+rVV10 converged them, and any other method is a single point on those. This sort missed our check against the temperatures at which chlorosilanes begin to exchange Cl for F on fluoride powders, which tests only an order. Over 14 cases, the path's highest point over the free reagent in r²SCAN+rVV10 put 16 of 22 like pairs (73%) in the measured order, where the mark was 75% and chance gives 50%. No other reagent or sort of surface was tested. Si(CH₃)₄, which doesn't react, lay above SiCl₄ on 5 of the 5 fluorides that have both values, where the mark was 5 of 6. No single step's measured barrier was found. RPBE has no dispersion term, so can put a state that dispersion binds, as it does a large adsorbed molecule, far too high. The methods' agreement is therefore also counted without it. A search with twice the effort and another seed led DFT to a highest saddle or a product over 0.1 eV lower in 8 of 28 repeated cases (by up to 1.19 eV), and to another sort of outcome in 3. On bare oxides alone, it found a lower one in 4 of 7. "}], "members": [{"member": "CH₃", "note": "F* + Ga(CH₃)₃ → CH₃* + GaF(CH₃)₂. Ga goes to a terminal F of the same Si atom. It's on the prepared surface, which can rebuild to a lower form. Its own record lists a doubt.", "r²SCAN+rVV10": 1.33, "CCSD(T) on a cluster": 1.54, "HSE06-D3(BJ)": 1.44, "rev-vdW-DF2": 1.33, "RPBE": 1.66, "ωB97M-V": 1.4}, {"member": "Cl", "note": "F* + GaCl₃ → Cl* + GaFCl₂. Ga goes to a terminal F of the same Si atom. In r²SCAN+rVV10 this path's own products lie 0.4 eV above the saddle. It's on the prepared surface, which can rebuild to a lower form. Its own record lists a doubt.", "r²SCAN+rVV10": 1.62, "CCSD(T) on a cluster": 1.61, "HSE06-D3(BJ)": 1.64, "rev-vdW-DF2": 1.4, "RPBE": 1.53, "ωB97M-V": 1.62}, {"member": "NMe₂", "note": "F* + Ga(NMe₂)₃ → NMe₂* + GaF(NMe₂)₂. NMe₂ is dimethylamide. Ga goes to a terminal F of the same Si atom. In r²SCAN+rVV10 this path's own products lie 0.3 eV above the saddle. Other bonds have also changed by the path's end. It's on the prepared surface, which can rebuild to a lower form. Its own record lists a doubt.", "r²SCAN+rVV10": 1.25, "HSE06-D3(BJ)": 1.15, "rev-vdW-DF2": 0.96, "RPBE": 1.27, "ωB97M-V": 1.27}], "agreement": {"margin": 0.03, "all methods but CCSD(T) on a cluster and RPBE": {"on_each_member's_sign": {"agree": 3, "disagree": 0}, "on_each_pair's_order": {"agree": 3, "disagree": 0}}, "all methods": {"on_each_member's_sign": {"agree": 3, "disagree": 0}, "on_each_pair's_order": {"agree": 2, "disagree": 1}}, "HSE06-D3(BJ) against r²SCAN+rVV10": {"on_each_member's_sign": {"agree": 3, "disagree": 0}, "on_each_pair's_order": {"agree": 3, "disagree": 0}, "mean_difference": 0.01, "mean_absolute_difference_as_percent_of_the_mean_size": 5.5, "mean_absolute_difference_in_changes_between_members_as_percent_of_their_mean_size": 56.8}, "rev-vdW-DF2 against r²SCAN+rVV10": {"on_each_member's_sign": {"agree": 3, "disagree": 0}, "on_each_pair's_order": {"agree": 3, "disagree": 0}, "mean_difference": -0.17, "mean_absolute_difference_as_percent_of_the_mean_size": 12.1, "mean_absolute_difference_in_changes_between_members_as_percent_of_their_mean_size": 78.4}, "ωB97M-V against r²SCAN+rVV10": {"on_each_member's_sign": {"agree": 3, "disagree": 0}, "on_each_pair's_order": {"agree": 3, "disagree": 0}, "mean_difference": 0.03, "mean_absolute_difference_as_percent_of_the_mean_size": 2.1, "mean_absolute_difference_in_changes_between_members_as_percent_of_their_mean_size": 18.9}, "RPBE against r²SCAN+rVV10": {"on_each_member's_sign": {"agree": 3, "disagree": 0}, "on_each_pair's_order": {"agree": 2, "disagree": 1}, "mean_difference": 0.0867, "mean_absolute_difference_as_percent_of_the_mean_size": 10.5, "mean_absolute_difference_in_changes_between_members_as_percent_of_their_mean_size": 113.5}, "CCSD(T) on a cluster against r²SCAN+rVV10": {"on_each_member's_sign": {"agree": 2, "disagree": 0}, "on_each_pair's_order": {"agree": 1, "disagree": 0}, "mean_difference": 0.1, "mean_absolute_difference_as_percent_of_the_mean_size": 7.5, "mean_absolute_difference_in_changes_between_members_as_percent_of_their_mean_size": 75.9}}}, {"quantity": "the saddle's energy from the gas, in eV", "methods_and_checks": [{"for": ["CH₃", "Cl"], "about": "A model of a step in thermal atomic layer etching. Materials and reagents are varied systematically, so this pair needn't be a known or workable etch. A star marks what is bound to the surface. Each gas is the one written molecule, though some would condense or form dimers, as those of Al and Ga do strongly. Plane-wave PAW DFT on slabs in the DFT code, with no zero-point terms. A learned potential proposed the structures, r²SCAN+rVV10 converged them, and any other method is a single point on those. This sort missed our check against the temperatures at which chlorosilanes begin to exchange Cl for F on fluoride powders, which tests only an order. Over 14 cases, the path's highest point over the free reagent in r²SCAN+rVV10 put 16 of 22 like pairs (73%) in the measured order, where the mark was 75% and chance gives 50%. No other reagent or sort of surface was tested. Si(CH₃)₄, which doesn't react, lay above SiCl₄ on 5 of the 5 fluorides that have both values, where the mark was 5 of 6. No single step's measured barrier was found. RPBE has no dispersion term, so can put a state that dispersion binds, as it does a large adsorbed molecule, far too high. The methods' agreement is therefore also counted without it. A value “on a cluster” is a hybrid's on the slab, corrected to the named method on a cluster that is cut from it, and so isn't independent of that hybrid's. A search with twice the effort and another seed led DFT to a highest saddle or a product over 0.1 eV lower in 8 of 28 repeated cases (by up to 1.19 eV), and to another sort of outcome in 3. On bare oxides alone, it found a lower one in 4 of 7. "}, {"for": ["NMe₂"], "about": "A model of a step in thermal atomic layer etching. Materials and reagents are varied systematically, so this pair needn't be a known or workable etch. A star marks what is bound to the surface. Each gas is the one written molecule, though some would condense or form dimers, as those of Al and Ga do strongly. Plane-wave PAW DFT on slabs in the DFT code, with no zero-point terms. A learned potential proposed the structures, r²SCAN+rVV10 converged them, and any other method is a single point on those. This sort missed our check against the temperatures at which chlorosilanes begin to exchange Cl for F on fluoride powders, which tests only an order. Over 14 cases, the path's highest point over the free reagent in r²SCAN+rVV10 put 16 of 22 like pairs (73%) in the measured order, where the mark was 75% and chance gives 50%. No other reagent or sort of surface was tested. Si(CH₃)₄, which doesn't react, lay above SiCl₄ on 5 of the 5 fluorides that have both values, where the mark was 5 of 6. No single step's measured barrier was found. RPBE has no dispersion term, so can put a state that dispersion binds, as it does a large adsorbed molecule, far too high. The methods' agreement is therefore also counted without it. A search with twice the effort and another seed led DFT to a highest saddle or a product over 0.1 eV lower in 8 of 28 repeated cases (by up to 1.19 eV), and to another sort of outcome in 3. On bare oxides alone, it found a lower one in 4 of 7. "}], "members": [{"member": "CH₃", "note": "F* + Ga(CH₃)₃ → CH₃* + GaF(CH₃)₂. Ga goes to a terminal F of the same Si atom. It's on the prepared surface, which can rebuild to a lower form. Its own record lists a doubt.", "r²SCAN+rVV10": 0.71, "CCSD(T) on a cluster": 0.92, "HSE06-D3(BJ)": 0.79, "rev-vdW-DF2": 0.83, "RPBE": 1.66, "ωB97M-V": 0.77}, {"member": "Cl", "note": "F* + GaCl₃ → Cl* + GaFCl₂. Ga goes to a terminal F of the same Si atom. In r²SCAN+rVV10 this path's own products lie 0.4 eV above the saddle. It's on the prepared surface, which can rebuild to a lower form. Its own record lists a doubt.", "r²SCAN+rVV10": 0.53, "CCSD(T) on a cluster": 0.72, "HSE06-D3(BJ)": 0.54, "rev-vdW-DF2": 0.66, "RPBE": 1.37, "ωB97M-V": 0.57}, {"member": "NMe₂", "note": "F* + Ga(NMe₂)₃ → NMe₂* + GaF(NMe₂)₂. NMe₂ is dimethylamide. Ga goes to a terminal F of the same Si atom. In r²SCAN+rVV10 this path's own products lie 0.3 eV above the saddle. Other bonds have also changed by the path's end. It's on the prepared surface, which can rebuild to a lower form. Its own record lists a doubt.", "r²SCAN+rVV10": -0.23, "HSE06-D3(BJ)": -0.19, "rev-vdW-DF2": -0.11, "RPBE": 1.27, "ωB97M-V": -0.27}], "agreement": {"margin": 0.03, "all methods but CCSD(T) on a cluster and RPBE": {"on_each_member's_sign": {"agree": 3, "disagree": 0}, "on_each_pair's_order": {"agree": 3, "disagree": 0}}, "all methods": {"on_each_member's_sign": {"agree": 2, "disagree": 1}, "on_each_pair's_order": {"agree": 3, "disagree": 0}}, "HSE06-D3(BJ) against r²SCAN+rVV10": {"on_each_member's_sign": {"agree": 3, "disagree": 0}, "on_each_pair's_order": {"agree": 3, "disagree": 0}, "mean_difference": 0.0433, "mean_absolute_difference_as_percent_of_the_mean_size": 8.8, "mean_absolute_difference_in_changes_between_members_as_percent_of_their_mean_size": 7.4}, "rev-vdW-DF2 against r²SCAN+rVV10": {"on_each_member's_sign": {"agree": 3, "disagree": 0}, "on_each_pair's_order": {"agree": 3, "disagree": 0}, "mean_difference": 0.123, "mean_absolute_difference_as_percent_of_the_mean_size": 25.2, "mean_absolute_difference_in_changes_between_members_as_percent_of_their_mean_size": 1.1}, "ωB97M-V against r²SCAN+rVV10": {"on_each_member's_sign": {"agree": 3, "disagree": 0}, "on_each_pair's_order": {"agree": 3, "disagree": 0}, "mean_difference": 0.02, "mean_absolute_difference_as_percent_of_the_mean_size": 9.5, "mean_absolute_difference_in_changes_between_members_as_percent_of_their_mean_size": 10.6}, "RPBE against r²SCAN+rVV10": {"on_each_member's_sign": {"agree": 2, "disagree": 1}, "on_each_pair's_order": {"agree": 3, "disagree": 0}, "mean_difference": 1.1, "mean_absolute_difference_as_percent_of_the_mean_size": 223.8, "mean_absolute_difference_in_changes_between_members_as_percent_of_their_mean_size": 70.2}, "CCSD(T) on a cluster against r²SCAN+rVV10": {"on_each_member's_sign": {"agree": 2, "disagree": 0}, "on_each_pair's_order": {"agree": 1, "disagree": 0}, "mean_difference": 0.2, "mean_absolute_difference_as_percent_of_the_mean_size": 32.3, "mean_absolute_difference_in_changes_between_members_as_percent_of_their_mean_size": 11.1}}}, {"quantity": "the adsorption energy, in eV", "methods_and_checks": [{"for": ["CH₃", "Cl"], "about": "A model of a step in thermal atomic layer etching. Materials and reagents are varied systematically, so this pair needn't be a known or workable etch. A star marks what is bound to the surface. Each gas is the one written molecule, though some would condense or form dimers, as those of Al and Ga do strongly. Plane-wave PAW DFT on slabs in the DFT code, with no zero-point terms. A learned potential proposed the structures, r²SCAN+rVV10 converged them, and any other method is a single point on those. This sort missed our check against the temperatures at which chlorosilanes begin to exchange Cl for F on fluoride powders, which tests only an order. Over 14 cases, the path's highest point over the free reagent in r²SCAN+rVV10 put 16 of 22 like pairs (73%) in the measured order, where the mark was 75% and chance gives 50%. No other reagent or sort of surface was tested. Si(CH₃)₄, which doesn't react, lay above SiCl₄ on 5 of the 5 fluorides that have both values, where the mark was 5 of 6. No single step's measured barrier was found. RPBE has no dispersion term, so can put a state that dispersion binds, as it does a large adsorbed molecule, far too high. The methods' agreement is therefore also counted without it. A value “on a cluster” is a hybrid's on the slab, corrected to the named method on a cluster that is cut from it, and so isn't independent of that hybrid's. A search with twice the effort and another seed led DFT to a highest saddle or a product over 0.1 eV lower in 8 of 28 repeated cases (by up to 1.19 eV), and to another sort of outcome in 3. On bare oxides alone, it found a lower one in 4 of 7. "}, {"for": ["NMe₂"], "about": "A model of a step in thermal atomic layer etching. Materials and reagents are varied systematically, so this pair needn't be a known or workable etch. A star marks what is bound to the surface. Each gas is the one written molecule, though some would condense or form dimers, as those of Al and Ga do strongly. Plane-wave PAW DFT on slabs in the DFT code, with no zero-point terms. A learned potential proposed the structures, r²SCAN+rVV10 converged them, and any other method is a single point on those. This sort missed our check against the temperatures at which chlorosilanes begin to exchange Cl for F on fluoride powders, which tests only an order. Over 14 cases, the path's highest point over the free reagent in r²SCAN+rVV10 put 16 of 22 like pairs (73%) in the measured order, where the mark was 75% and chance gives 50%. No other reagent or sort of surface was tested. Si(CH₃)₄, which doesn't react, lay above SiCl₄ on 5 of the 5 fluorides that have both values, where the mark was 5 of 6. No single step's measured barrier was found. RPBE has no dispersion term, so can put a state that dispersion binds, as it does a large adsorbed molecule, far too high. The methods' agreement is therefore also counted without it. A search with twice the effort and another seed led DFT to a highest saddle or a product over 0.1 eV lower in 8 of 28 repeated cases (by up to 1.19 eV), and to another sort of outcome in 3. On bare oxides alone, it found a lower one in 4 of 7. "}], "members": [{"member": "CH₃", "note": "F* + Ga(CH₃)₃ → CH₃* + GaF(CH₃)₂. It's on the prepared surface, which can rebuild to a lower form. Its own record lists a doubt.", "r²SCAN+rVV10": -0.62, "CCSD(T) on a cluster": -0.61, "HSE06-D3(BJ)": -0.65, "rev-vdW-DF2": -0.51, "RPBE": 0.31, "ωB97M-V": -0.63}, {"member": "Cl", "note": "F* + GaCl₃ → Cl* + GaFCl₂. It's on the prepared surface, which can rebuild to a lower form. Its own record lists a doubt.", "r²SCAN+rVV10": -0.69, "CCSD(T) on a cluster": -0.64, "HSE06-D3(BJ)": -0.75, "rev-vdW-DF2": -0.53, "RPBE": 0.22, "ωB97M-V": -0.71}, {"member": "NMe₂", "note": "F* + Ga(NMe₂)₃ → NMe₂* + GaF(NMe₂)₂. NMe₂ is dimethylamide. The gas is bound as an adduct, by its Ga to the surface's F. A ligand has all but passed to the surface. It's on the prepared surface, which can rebuild to a lower form. Its own record lists a doubt.", "r²SCAN+rVV10": -1.23, "HSE06-D3(BJ)": -1.19, "rev-vdW-DF2": -0.98, "RPBE": 0.59, "ωB97M-V": -1.3}], "agreement": {"margin": 0.03, "all methods but CCSD(T) on a cluster and RPBE": {"on_each_member's_sign": {"agree": 3, "disagree": 0}, "on_each_pair's_order": {"agree": 2, "disagree": 0, "too_close_to_tell": 1}}, "all methods": {"on_each_member's_sign": {"agree": 0, "disagree": 3}, "on_each_pair's_order": {"agree": 0, "disagree": 2, "too_close_to_tell": 1}}, "HSE06-D3(BJ) against r²SCAN+rVV10": {"on_each_member's_sign": {"agree": 3, "disagree": 0}, "on_each_pair's_order": {"agree": 3, "disagree": 0}, "mean_difference": -0.0167, "mean_absolute_difference_as_percent_of_the_mean_size": 5.1, "mean_absolute_difference_in_changes_between_members_as_percent_of_their_mean_size": 16.4}, "rev-vdW-DF2 against r²SCAN+rVV10": {"on_each_member's_sign": {"agree": 3, "disagree": 0}, "on_each_pair's_order": {"agree": 2, "disagree": 0, "too_close_to_tell": 1}, "mean_difference": 0.173, "mean_absolute_difference_as_percent_of_the_mean_size": 20.5, "mean_absolute_difference_in_changes_between_members_as_percent_of_their_mean_size": 23.0}, "ωB97M-V against r²SCAN+rVV10": {"on_each_member's_sign": {"agree": 3, "disagree": 0}, "on_each_pair's_order": {"agree": 3, "disagree": 0}, "mean_difference": -0.0333, "mean_absolute_difference_as_percent_of_the_mean_size": 3.9, "mean_absolute_difference_in_changes_between_members_as_percent_of_their_mean_size": 9.8}, "RPBE against r²SCAN+rVV10": {"on_each_member's_sign": {"agree": 0, "disagree": 3}, "on_each_pair's_order": {"agree": 1, "disagree": 2}, "mean_difference": 1.22, "mean_absolute_difference_as_percent_of_the_mean_size": 144.1, "mean_absolute_difference_in_changes_between_members_as_percent_of_their_mean_size": 149.2}, "CCSD(T) on a cluster against r²SCAN+rVV10": {"on_each_member's_sign": {"agree": 2, "disagree": 0}, "on_each_pair's_order": {"agree": 0, "disagree": 0, "too_close_to_tell": 1}, "mean_difference": 0.03, "mean_absolute_difference_as_percent_of_the_mean_size": 4.6, "mean_absolute_difference_in_changes_between_members_as_percent_of_their_mean_size": 57.1}}}, {"quantity": "the reaction energy, in eV", "methods_and_checks": [{"for": ["CH₃", "Cl"], "about": "A model of a step in thermal atomic layer etching. Materials and reagents are varied systematically, so this pair needn't be a known or workable etch. A star marks what is bound to the surface. Each gas is the one written molecule, though some would condense or form dimers, as those of Al and Ga do strongly. Plane-wave PAW DFT on slabs in the DFT code, with no zero-point terms. A learned potential proposed the structures, r²SCAN+rVV10 converged them, and any other method is a single point on those. This sort missed our check against the temperatures at which chlorosilanes begin to exchange Cl for F on fluoride powders, which tests only an order. Over 14 cases, the path's highest point over the free reagent in r²SCAN+rVV10 put 16 of 22 like pairs (73%) in the measured order, where the mark was 75% and chance gives 50%. No other reagent or sort of surface was tested. Si(CH₃)₄, which doesn't react, lay above SiCl₄ on 5 of the 5 fluorides that have both values, where the mark was 5 of 6. No single step's measured barrier was found. RPBE has no dispersion term, so can put a state that dispersion binds, as it does a large adsorbed molecule, far too high. The methods' agreement is therefore also counted without it. A value “on a cluster” is a hybrid's on the slab, corrected to the named method on a cluster that is cut from it, and so isn't independent of that hybrid's. A search with twice the effort and another seed led DFT to a highest saddle or a product over 0.1 eV lower in 8 of 28 repeated cases (by up to 1.19 eV), and to another sort of outcome in 3. On bare oxides alone, it found a lower one in 4 of 7. "}, {"for": ["NMe₂"], "about": "A model of a step in thermal atomic layer etching. Materials and reagents are varied systematically, so this pair needn't be a known or workable etch. A star marks what is bound to the surface. Each gas is the one written molecule, though some would condense or form dimers, as those of Al and Ga do strongly. Plane-wave PAW DFT on slabs in the DFT code, with no zero-point terms. A learned potential proposed the structures, r²SCAN+rVV10 converged them, and any other method is a single point on those. This sort missed our check against the temperatures at which chlorosilanes begin to exchange Cl for F on fluoride powders, which tests only an order. Over 14 cases, the path's highest point over the free reagent in r²SCAN+rVV10 put 16 of 22 like pairs (73%) in the measured order, where the mark was 75% and chance gives 50%. No other reagent or sort of surface was tested. Si(CH₃)₄, which doesn't react, lay above SiCl₄ on 5 of the 5 fluorides that have both values, where the mark was 5 of 6. No single step's measured barrier was found. RPBE has no dispersion term, so can put a state that dispersion binds, as it does a large adsorbed molecule, far too high. The methods' agreement is therefore also counted without it. A search with twice the effort and another seed led DFT to a highest saddle or a product over 0.1 eV lower in 8 of 28 repeated cases (by up to 1.19 eV), and to another sort of outcome in 3. On bare oxides alone, it found a lower one in 4 of 7. "}], "members": [{"member": "CH₃", "note": "F* + Ga(CH₃)₃ → CH₃* + GaF(CH₃)₂. It's on the prepared surface, which can rebuild to a lower form. Its own record lists a doubt.", "r²SCAN+rVV10": 0.06, "CCSD(T) on a cluster": 0.16, "HSE06-D3(BJ)": 0.04, "rev-vdW-DF2": -0.03, "RPBE": -0.01, "ωB97M-V": 0.07}, {"member": "Cl", "note": "F* + GaCl₃ → Cl* + GaFCl₂. It's on the prepared surface, which can rebuild to a lower form. Its own record lists a doubt.", "r²SCAN+rVV10": 0.92, "CCSD(T) on a cluster": 0.96, "HSE06-D3(BJ)": 0.89, "rev-vdW-DF2": 0.86, "RPBE": 0.85, "ωB97M-V": 0.91}, {"member": "NMe₂", "note": "F* + Ga(NMe₂)₃ → NMe₂* + GaF(NMe₂)₂. NMe₂ is dimethylamide. It's on the prepared surface, which can rebuild to a lower form. Its own record lists a doubt.", "r²SCAN+rVV10": 0.02, "HSE06-D3(BJ)": -0.04, "rev-vdW-DF2": -0.02, "RPBE": -0.01, "ωB97M-V": -0.03}], "agreement": {"margin": 0.03, "all methods but CCSD(T) on a cluster and RPBE": {"on_each_member's_sign": {"agree": 1, "disagree": 0, "too_close_to_tell": 2}, "on_each_pair's_order": {"agree": 2, "disagree": 0, "too_close_to_tell": 1}}, "all methods": {"on_each_member's_sign": {"agree": 1, "disagree": 0, "too_close_to_tell": 2}, "on_each_pair's_order": {"agree": 2, "disagree": 0, "too_close_to_tell": 1}}, "HSE06-D3(BJ) against r²SCAN+rVV10": {"on_each_member's_sign": {"agree": 2, "disagree": 0, "too_close_to_tell": 1}, "on_each_pair's_order": {"agree": 3, "disagree": 0}, "mean_difference": -0.0367, "mean_absolute_difference_as_percent_of_the_mean_size": 11.0, "mean_absolute_difference_in_changes_between_members_as_percent_of_their_mean_size": 4.4}, "rev-vdW-DF2 against r²SCAN+rVV10": {"on_each_member's_sign": {"agree": 1, "disagree": 0, "too_close_to_tell": 2}, "on_each_pair's_order": {"agree": 2, "disagree": 0, "too_close_to_tell": 1}, "mean_difference": -0.0633, "mean_absolute_difference_as_percent_of_the_mean_size": 19.0, "mean_absolute_difference_in_changes_between_members_as_percent_of_their_mean_size": 5.6}, "ωB97M-V against r²SCAN+rVV10": {"on_each_member's_sign": {"agree": 2, "disagree": 0, "too_close_to_tell": 1}, "on_each_pair's_order": {"agree": 3, "disagree": 0}, "mean_difference": -0.0167, "mean_absolute_difference_as_percent_of_the_mean_size": 7.0, "mean_absolute_difference_in_changes_between_members_as_percent_of_their_mean_size": 6.7}, "RPBE against r²SCAN+rVV10": {"on_each_member's_sign": {"agree": 1, "disagree": 0, "too_close_to_tell": 2}, "on_each_pair's_order": {"agree": 2, "disagree": 0, "too_close_to_tell": 1}, "mean_difference": -0.0567, "mean_absolute_difference_as_percent_of_the_mean_size": 17.0, "mean_absolute_difference_in_changes_between_members_as_percent_of_their_mean_size": 4.4}, "CCSD(T) on a cluster against r²SCAN+rVV10": {"on_each_member's_sign": {"agree": 2, "disagree": 0}, "on_each_pair's_order": {"agree": 1, "disagree": 0}, "mean_difference": 0.07, "mean_absolute_difference_as_percent_of_the_mean_size": 14.3, "mean_absolute_difference_in_changes_between_members_as_percent_of_their_mean_size": 7.0}}}]}